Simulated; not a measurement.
{"formula": "CuHg(SeO3)2", "space_group": "P2_1/c", "property": "relaxed structure and ground state", "method": {"name": "SCAN", "program": "VASP 6.6.1", "in_general": "The crystal is relaxed with density functional theory in VASP, a plane-wave PAW code, using SCAN, a meta-GGA functional, with spin. DFT starts from a learned potential's guess (PET-MAD or PET-OMat) where that lies near the starting structure, and from the starting structure too where the guess goes far. A few collinear magnetic orders are tried wherever a moment survives, and the relaxation keeps the starting symmetry unless such an order lowers it. All this is at 0 K, for perfectly ordered crystals, without zero-point energy, spin–orbit coupling, a Hubbard U or long-range dispersion forces. VASP gives the energies, forces and stresses, and our own optimiser moves the atoms and the cell, with the stress corrected for the finite cutoff."}, "structure": {"cell": {"a": 7.557, "b": 10.443, "c": 7.478, "beta": 94.68}, "sites": [["Cu", "4e", 0.1827, 0.0835, 0.4798], ["Hg", "4e", 0.2396, 0.0584, 0.0107], ["Se", "4e", 0.0687, 0.7192, 0.745], ["Se", "4e", 0.4498, 0.6054, 0.1867], ["O", "4e", 0.0384, 0.6205, 0.9218], ["O", "4e", 0.0467, 0.6134, 0.5676], ["O", "4e", 0.1346, 0.2079, 0.2852], ["O", "4e", 0.2892, 0.0108, 0.7039], ["O", "4e", 0.3664, 0.0128, 0.3439], ["O", "4e", 0.494, 0.637, 0.41]], "relaxed_in": "SCAN", "starting_structure": "a measured one from the Crystallography Open Database", "before_relaxation": {"space_group": "P2_1/c", "cell": {"a": 7.583, "b": 10.367, "c": 7.413, "beta": 95.01}, "sites": [["Cu", "4e", 0.1831, 0.082, 0.4806], ["Hg", "4e", 0.2398, 0.055, 0.0091], ["Se", "4e", 0.0682, 0.7185, 0.7444], ["Se", "4e", 0.4515, 0.6086, 0.1905], ["O", "4e", 0.0391, 0.6163, 0.9184], ["O", "4e", 0.0493, 0.6152, 0.5646], ["O", "4e", 0.1355, 0.2121, 0.2869], ["O", "4e", 0.293, 0.0078, 0.7077], ["O", "4e", 0.3685, 0.0153, 0.3411], ["O", "4e", 0.4971, 0.6423, 0.4134]]}}, "values": {"volume_Å3_per_atom": 14.7, "density_g_per_cm3": 5.85, "formation_energy_eV_per_atom": -0.772, "band_gap_eV": 1.9, "least_direct_gap_eV": 2.13, "magnetic_order": "ferromagnetic", "net_spin_moment_μB_per_formula_unit": 1.0, "largest_atomic_spin_moment_μB": 0.7}, "measured": ["Measured at an unlisted temperature: a = 7.583 Å, b = 10.367 Å, c = 7.413 Å and β = 95.01° (Cao et al., Dalton Transactions, 2015; COD 7035128). The relaxed volume is 1.3% larger. In the measured cell, the relaxed fractional coordinates put every atom within 0.07 Å of its measured place."], "notes_on_the_results": {"notes": ["Relaxed CuHg(SeO₃)₂: space group P2_1/c, 40 atoms in the primitive cell, 14.70 Å³ per atom, 5.85 g/cm³", "Neighbours: Cu has 5 O (4 at 1.92 to 1.96 and 1 at 2.42 Å). Hg has 6 O at 2.21 to 2.75 Å [1 more O at 2.94 Å]. Se1 and Se2 have 3 O at 1.71 to 1.73 Å [SeO₃ trigonal pyramid]. O1 has 1 Se at 1.71 Å and 2 Cu at 1.92 and 2.42 Å. O2 has 1 Se at 1.72 Å and 2 Hg at 2.27 and 2.37 Å. O3 and O5 have 1 Se at 1.71 to 1.72 Å, 1 Cu at 1.93 to 1.96 Å (Se–O–Cu 119 to 120°) and 1 Hg at 2.64 to 2.75 Å. O4 has 1 Se at 1.73 Å, 1 Cu at 1.95 Å (Se–O–Cu 117°) and 1 Hg at 2.41 Å. O6 has 1 Se at 1.71 Å and 1 Hg at 2.21 Å (Se–O–Hg 107°). The shortest Cu–Cu distance is 3.30 Å, Cu–Hg 3.58 Å and Hg–Hg 3.81 Å.", "Formation energy: −0.772 eV per atom, from fcc Cu (space group Fm-3m), simple cubic Hg (space group Pm-3m; SCAN puts this form 1 meV per atom lower than α-Hg), trigonal Se (space group P3_121) and O₂ molecules.", "Magnetism: undecided, since the lowest states are too close to rank with confidence. One has opposed spins and no net moment, and the results here are for another, which is ferromagnetic, with a net moment of 1.00 μB per formula unit (μ₀M = 0.079 T). The moments within atomic spheres, whose radii are about 0.4 of each atom's shortest bond and so grow with it, are Cu 0.70, O1 0.06, O3 0.06, O4 0.06, O5 0.07 μB.", "No state is clearly lower than this one, of those found from 14 collinear starts. On the structure relaxed from parallel spins, rougher runs with fewer k-points give the states these energies in meV per Cu, by the share of Cu–Cu pairs that are opposed: none at 3.30 Å, all at 5.09 Å and half at 5.11 Å, −9.1; all at 3.30 Å, none at 5.09 Å and half at 5.11 Å, −7.3; all at 3.30 Å, all at 5.09 Å and half at 5.11 Å, −2.6; none at 3.30 Å, none at 5.09 Å and half at 5.11 Å, −1.6; parallel, 0. With the full k-points, and relaxed only where that promised a gain, the best other state lies 0.5 meV per Cu lower. That is within these runs' error, and here parallel spins are shown. The gap depends on the order: in SCAN and on the same k-points, the other state, with opposed spins and no net moment, has a gap that is 0.10 eV wider. The list leaves out further states, from −0.7 up.", "Band gap (SCAN): 1.90 eV, from the top of the valence bands at a point near k = (0.25, 0, −0.33) in the majority spin to the bottom of the conduction bands at a point near k = (0.04, 0, −0.43) in the other. At their nearest, the two edges' k-points lie 0.20 Å⁻¹ apart. The least direct gap within one spin is 2.13 eV, at a point near k = (0.08, 0.06, −0.39). Here k is in the reciprocal axes of the conventional cell."]}, "run_times": {"this_calculation": ["The learned potential PET-MAD, first guess at the structure, which DFT may not use (40 atoms): 31 s on 4 vCPUs (AMD EPYC).", "VASP, SCAN single point, 18 runs (spin-polarised): from 5.4 min (40 atoms, 8 k-points, light settings) to 47 min (80 atoms, 6 k-points, light settings) on 16 vCPUs, summing to 6.4 h.", "VASP, SCAN single point (40 atoms, 8 k-points, light settings): 14 min on 4 vCPUs (AMD EPYC).", "VASP, SCAN single point, 2 runs (80 atoms, 16 k-points, spin-polarised): 1.8 to 2.5 h each on 32 vCPUs (Intel Xeon).", "The learned potential PET-OMat, finite-difference Hessian to precondition DFT's relaxation (40 atoms): 19 s on 4 vCPUs (Intel Xeon).", "VASP, SCAN relaxation (40 atoms, 8 k-points, spin-polarised, 4 steps): 35 min on 32 vCPUs (Intel Xeon).", "VASP, SCAN single point with band energies (40 atoms, 32 k-points, bands at 116 k-points, spin-polarised): 83 min on 32 vCPUs (AMD EPYC).", "Together these used 304 vCPU-hours."]}}